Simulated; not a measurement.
{"material": "amorphous Sc₀.₈B₀.₂O₁.₅ on InGaAs₂", "family": "amorphous insulators on silicon, germanium and other cubic channels", "design": {"channel": "InGaAs2", "host": "Sc", "guest": "B", "share": 0.2, "nitrogen": 0}, "what": "band alignment of amorphous Sc₀.₈B₀.₂O₁.₅ and InGaAs₂(001), as the mean of 10 stacks", "method": "A stack is periodic, with two abrupt interfaces on InGaAs₂(001), and has no native oxide, interlayer or hydrogen. No fixed charge is added. Both of the channel's faces end in Ga and In. The insulator has just enough extra anions to take the electrons of the faces' cut bonds. The channel is an unstrained, ordered cell of eight atoms, and not a random alloy. The insulator was melted and quenched between the faces by the learned potential PET-MAD, with every mass set to 25 u, under restraints that keep the channel whole, its back bonds free of anions, the anions apart and the film unpolarised. Then r²SCAN relaxed it for up to about eight steps at one k-point, with the channel's inner planes held, and lined up the two sides by the potentials at their atoms. The insulator's edges are medians over 6 cells of the glass alone, which PET-MAD quenched and r²SCAN relaxed. They are from PBE0 with 1/ε∞ of exact exchange, in one snapshot of PET-MAD's zero-point and 300 K vibrations. The channel's edges are HSE06's at r²SCAN's lattice, with the valence edge raised as spin–orbit coupling raises r²SCAN's. The code is our DFT code, but for the channel's lattice and spin–orbit shift and the glass's ε∞, which are VASP's. VASP is version 6.6.1, in our patched build r9 for the channel, and our patched build r10 for the permittivity. Stacks and cells of the glass are tested by their structures, with limits of our own, and those that fail are left out of the means. A stack fails if no chain of bonds leads through its insulator, if it holds a molecule of N₂, or if it partly crystallised. A cell of the glass fails for either of the last two reasons, and also counts as partly crystallised if neighbouring cations' bond-order vectors q₆ overlap by over 0.5 on average. One with a bond between two anions is also run in r²SCAN on 2×2×2 k-points, and fails unless it has a gap of at least 0.5 eV there. Any that fail several tests are counted under only one. The method's own check against measurements was made without these tests. In 2 of the 6 cells of the glass that count, the conduction edge passes over a different number of empty levels in the snapshot than at rest, so its shift with the vibrations is partly a change of level. PET-MAD gives forces in two ways, as the gradient of its energy and by a quicker direct prediction, which needn't agree with it. The glass alone was quenched with the gradient. The stacks, and the glasses in the method's own check against measurements, were quenched with the direct forces. On average, the middles of the stacks' films are 86% as dense as the glass. The optical permittivity is from r²SCAN in VASP.", "check_against_measurements": {"summary": "This method failed its check, against internal photoemission from one group on 12 channels and photoemission from seven groups on silicon. Between channels, a change in the insulator's conduction edge over the channel's valence edge was 0.68 eV off (root mean square), where 0.5 was allowed and predicting no change gives 0.70. A change of insulator was 0.69 eV off for electrons, against 0.64, and 0.87 for holes, against 0.92. Without silica, both were about twice as far off as predicting no change. Against internal photoemission, the conduction edges of insulators other than silica lay 0.5 eV too low on silicon, on average, and 0.5 eV too high on germanium. Barriers for holes were 0.7 eV too high on average, and Al₂O₃'s and HfO₂'s on silicon 0.9 to 2.3 eV too high. Nine of the alloy channels weren't compared, SiGe among them. The channel's gap, which the barrier for electrons subtracts, is unchecked, as are the density, the permittivity and the bonds.", "properties": {}}, "caveats": ["The potential feels no long-range field, and it sets where the ions near the interface end up, and so the interface's dipole. Melting eight pairs again in r²SCAN moved their mean barriers by up to 0.7 eV, and the standard errors leave that out.", "A stack has a gap if r²SCAN gives it over 0.3 eV at its one k-point. The others are averaged in, and the mean is unsound if they are the majority.", "By our own rule, a cell is partly crystallised if its cations' strongest Bragg peak is over half a perfect crystal's. Glassy ones have 0.15 to 0.4 of it, and some lie between.", "The hybrid's gaps of these glasses can miss those of real films by about 2 eV either way. Silica's is 9.9 eV against a measured 8.9 (Afanas'ev and Stesmans, 2000)."], "percent_of_stacks_with_a_gap": 100.0, "channel_gap_ev": 0.52, "values": {"electron_barrier_ev": 3.082, "hole_barrier_ev": 2.683, "insulator_gap_ev": 6.285, "density_g_cm3": 3.402, "optical_permittivity": 3.839}, "standard_errors_of_sampling": {"electron_barrier_ev": 0.06, "hole_barrier_ev": 0.061, "insulator_gap_ev": 0.063, "density_g_cm3": 0.023, "optical_permittivity": 0.026}, "standard_deviation_between_stacks_ev": 0.158, "with_the_glass_edges_from": {"r2scan": {"electron_barrier_ev": 2.266, "hole_barrier_ev": 1.653}, "hse06": {"electron_barrier_ev": 2.847, "hole_barrier_ev": 2.334}, "dielectric_dependent_pbe0_at_rest": {"electron_barrier_ev": 3.251, "hole_barrier_ev": 2.791}}, "tests_of_the_structures": {"stacks": {"calculated": 10, "passed": 10}, "cells_of_the_glass": {"calculated": 6, "passed": 6}}, "definitions": "The barrier for holes is the channel's valence edge less the insulator's, and that for electrons is the insulator's conduction edge less the channel's. By our own rule, the glass's valence edge passes over one filled level for every 20 anions, which in oxides usually puts it 0.2 to 0.7 eV under the highest, and with nitrogen can put it further. Its conduction edge passes over up to as many empty levels that are spread over fewer than ten atoms.", "run_times": ["r²SCAN and HSE06 on the channel's crystal in our DFT code (8 atoms): 279 s on 16 vCPUs (AMD EPYC).", "melt and quench of the insulator on the channel with PET-MAD, 10 runs (250 atoms): 962 to 1,588 s each on 16 vCPUs (AMD EPYC).", "r²SCAN relaxation of the stack in our DFT code, 10 runs (250 atoms): 298 to 960 s each on 16 vCPUs (AMD EPYC, Intel Xeon).", "melt, quench and vibrations of the glass with PET-MAD, on its energy's gradient, 6 runs (110 atoms): 3,380 to 3,686 s each on 4 vCPUs (AMD EPYC).", "r²SCAN relaxation of the glass in our DFT code, 6 runs (110 atoms): 105 to 406 s each on 16 vCPUs (AMD EPYC, Intel Xeon).", "levels of the glass in our DFT code, once with HSE06 and twice with dielectric-dependent PBE0, 6 runs (110 atoms): 232 to 527 s each on 16 vCPUs (AMD EPYC, Intel Xeon)."]}